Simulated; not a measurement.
{"formula": "ZnInCl3", "space_group": "Cc", "property": "relaxed structure and formation energy", "method": {"name": "r²SCAN+rVV10", "program": "dft"}, "notes": ["The hull is built from a list of measured and predicted phases of these elements, in the same method. Most of those were relaxed by a learned potential and then loosely by DFT, which in a few left the potential's cell as it was.", "A label such as Cl1 counts that element's sites, in the structure's order.", "The formation energy is relative to hcp Zn, fcc In and Cl₂ molecules.", "The gap of a halide in r²SCAN+rVV10 is typically 25 to 35% too narrow, by our tests."], "values": {"formation_energy_eV_per_atom": -1.243, "energy_above_hull_meV_per_atom": 15, "cohesive_energy_eV_per_atom": 2.9, "band_gap_eV": 3.8, "gap_is_direct": false, "least_direct_gap_eV": 3.81, "density_g_per_cm3": 3.45, "volume_Å3_per_atom": 27.62, "magnetic_order": "none", "dimensions_of_bonding": 3, "is_polar": true, "nearest_neighbours_Å": {"Zn–Cl": 2.21, "In–Cl": 3.0}, "neighbours": {"Zn": "4 Cl at 2.21 to 2.32 Å [ZnCl₄ tetrahedron, angles 99 to 116°]", "In": "6 Cl at 3.00 to 3.59 Å [1 more Cl at 3.74 Å]", "Cl1": "2 Zn at 2.28 and 2.32 Å (103° apart) and 1 In at 3.43 Å", "Cl2": "1 Zn at 2.26 Å and 3 In (1 at 3.01, 1 at 3.08 and 1 at 3.51 Å)", "Cl3": "1 Zn at 2.21 Å and 2 In at 3.00 and 3.59 Å"}, "shortest_distances_of_other_pairs_Å": {"Zn–Zn": 3.61, "Zn–In": 3.71}, "lowest_mixture_of_other_formulas": [{"formula": "ZnCl2", "space_group": "P4_2/nmc", "share_of_atoms": 0.6, "formation_energy_eV_per_atom": -1.424, "structure_is_from": "the Materials Project"}, {"formula": "In7Cl9", "space_group": "Pa-3", "share_of_atoms": 0.356, "formation_energy_eV_per_atom": -1.137, "structure_is_from": "the Materials Project"}, {"formula": "In", "share_of_atoms": 0.044}], "energy_above_that_mixture_meV_per_atom": 15}, "structure": {"cell": {"a": 8.374, "b": 9.831, "c": 6.874, "beta": 102.53}, "sites": [["Zn", "4a", 0, 0.0558, 0], ["In", "4a", 0.0827, 0.3412, 0.5429], ["Cl", "4a", 0.169, 0.0351, 0.7821], ["Cl", "4a", 0.2828, 0.4143, 0.9485], ["Cl", "4a", 0.415, 0.2336, 0.5283]], "relaxed_in": "r²SCAN+rVV10", "before_relaxation": {"source": "a calculated one from the Alexandria database", "space_group": "P1", "cell": {"a": 6.94, "b": 6.977, "c": 7.168, "alpha": 99.59, "beta": 100.48, "gamma": 105.06}, "sites": [["Zn", "1a", 0, 0, 0], ["Zn", "1a", 0.1037, 0.897, 0.5013], ["In", "1a", 0.2917, 0.5273, 0.9877], ["In", "1a", 0.6267, 0.1871, 0.4912], ["Cl", "1a", 0.227, 0.2427, 0.5833], ["Cl", "1a", 0.348, 0.1235, 0.0863], ["Cl", "1a", 0.367, 0.7709, 0.4677], ["Cl", "1a", 0.8537, 0.8148, 0.2068], ["Cl", "1a", 0.8684, 0.2577, 0.9592], ["Cl", "1a", 0.9199, 0.7507, 0.7083]]}}, "notes_on_the_results": {"notes": ["DFT reaches this structure both by itself and after a learned potential has taken the relaxation's first steps. No distortion of lower symmetry was looked for, except any that an order of spins or orbitals brings, so the crystal may be unstable against one.", "The crystal's relaxation began in space group P1 with 10 atoms in the primitive cell, and ended within 0.03 Å of the higher symmetry of space group Cc.", "Through its 4 Cl, Zn shares edges with 2 In, and corners with 2 Zn (Zn–Cl–Zn 103°) and 3 In. Through its 6 Cl, In shares edges with 2 Zn and 2 In, and corners with 3 Zn and 4 In (In–Cl–In 99 to 157°).", "The crystal's strongest bonds, judged by their lengths, formed layers before its relaxation, and now form a three-dimensional network. A bond that joins them, In–Cl, has shortened from 3.79 to 3.43 Å.", "Another structure of this formula, one from OQMD in space group P1, lies 5 meV per atom below the crystal, which counts as a tie, and its volume is about 5% smaller.", "No moments survive from a start with parallel spins.", "The band gap is indirect, from the zone-boundary point k = (0, 1, 0) to a point near k = (0, 0.86, 0). At their nearest, the two edges' k-points lie 0.09 Å⁻¹ apart. The least direct gap lies at the zone-boundary point k = (0, 1, 0). Here k is in the reciprocal axes of the conventional cell."], "on_the_method": {"known_error": "On compounds with a large volume per atom in our tests, it missed measured formation enthalpies by 0.06 eV per atom and volumes by 1.7% on average. Its competing phases and elements may have used any of our builds. Put on one zero, their energies agreed within 0.13 meV per atom in nine of ten, but about one magnetic run in fifty ended in another state."}}, "run_times": {"relaxation_and_ground_state": ["The learned potential PET-MAD, first guess at the structure, which DFT may not use (10 atoms): 10 s on 4 vCPUs (Intel Xeon).", "r²SCAN+rVV10 single point, 2 runs (10 atoms, 36 k-points, spin-polarised): 6 to 14 s each on 16 vCPUs (Intel Xeon).", "r²SCAN+rVV10 relaxation, 4 runs (10 atoms): from 5 s (3×3×3 k-mesh, 2 steps) to 30 s (36 k-points, 9 steps) on 16 vCPUs (Intel Xeon), summing to 59 s.", "r²SCAN+rVV10 single point with band energies, 2 runs (10 atoms, 36 k-points): 8 s (bands at 71 k-points) and 13 s (bands at 156 k-points) on 16 vCPUs (Intel Xeon).", "r²SCAN+rVV10 single point with band energies (10 atoms, 36 k-points, bands at 15 k-points): 23 s on 4 vCPUs (Intel Xeon).", "Together these used 29 vCPU-minutes."]}}